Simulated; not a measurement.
{"series": "Capture at the (+1/0) level of interstitials in silicon", "what_changes": "the atom that is put in", "about": "These values are gathered from the members' own records, and the series may have further members that aren't given here. A pair of members is compared in the methods that have both. The methods disagree on it if two put it in opposite orders, each by more than any stated margin, and it's otherwise too close to tell if one is within that margin. Signs are counted likewise. A percentage is null where the mean size is within the margin. Agreement between methods doesn't show that they're right.", "quantities": [{"quantity": "the level above the valence band, in eV", "methods_and_checks": ["DFT, in supercells of 120 to 224 sites, with the screened hybrid HSE06, r²SCAN with 1/ε∞ of exact exchange (DD-r²SCAN), the middle-range hybrid HISS and plain r²SCAN. Each has its own band edges and its own curves, along the line between the two charges' minima. A small v is a vacancy. HSE06's levels passed their lab check, missing 55 measured ones, mostly in Si, Ge and GaN, by 0.13 eV on average (10% of the gap), while HISS's and r²SCAN's failed it. HSE06's differences within a host missed by 0.14 eV, nearly their own mean size, its only three in oxides were about 0.4 eV too shallow, and no gate oxide or silicon nitride was checked."], "members": [{"member": "H_i", "note": "0 is never the stable charge.", "HISS": 1.21}, {"member": "B_i", "note": "0 is never the stable charge. Its own record has further notes. In B_i(+1) the added B has taken a site of Si, and the atom between the sites is the Si that it ousted."}, {"member": "C_i", "HISS": 0.51}, {"member": "N_i", "note": "Its own record has further notes.", "HSE06": 0.5, "DD-r²SCAN": 0.42, "HISS": 0.67}, {"member": "Mg_i", "note": "Its own record has further notes.", "HISS": 1.38}, {"member": "Cl_i", "note": "Its own record has further notes.", "DD-r²SCAN": 1.02, "HISS": 1.37}, {"member": "Ca_i", "note": "Its own record has further notes.", "DD-r²SCAN": 1.06, "HISS": 1.38, "r²SCAN": 0.75}, {"member": "Sc_i", "note": "Its own record has further notes.", "HSE06": 0.93, "HISS": 1.21}, {"member": "Ti_i", "note": "Its own record has further notes.", "HSE06": 1.06, "r²SCAN": 0.69}, {"member": "V_i", "note": "Its own record has further notes.", "HISS": 1.38}, {"member": "Cr_i", "note": "Its own record has further notes."}, {"member": "Mn_i", "note": "Its own record has further notes.", "HSE06": 0.97, "HISS": 1.35}, {"member": "Fe_i", "note": "Its own record has further notes.", "HSE06": 0.75, "DD-r²SCAN": 0.51, "HISS": 1.15}, {"member": "Co_i", "note": "Its own record has further notes. It's outside the gap in HISS.", "HSE06": 1.12, "DD-r²SCAN": 0.99, "HISS": 1.51}, {"member": "Cu_i", "note": "Its own record has further notes.", "HSE06": 1.04, "DD-r²SCAN": 0.96, "HISS": 1.32, "r²SCAN": 0.65}, {"member": "Zn_i", "HSE06": 0.72, "DD-r²SCAN": 0.66, "HISS": 0.97, "r²SCAN": 0.39}, {"member": "As_i", "note": "Its own record has further notes.", "HSE06": 0.39, "DD-r²SCAN": 0.29}, {"member": "Y_i", "note": "Its own record has further notes.", "HSE06": 0.93, "HISS": 1.19, "r²SCAN": 0.61}, {"member": "Zr_i", "note": "Its own record has further notes.", "DD-r²SCAN": 0.83, "r²SCAN": 0.56}, {"member": "Nb_i", "note": "Its own record has further notes.", "DD-r²SCAN": 0.56, "HISS": 0.85}, {"member": "Mo_i", "note": "Its own record has further notes.", "HISS": 0.52, "r²SCAN": 0.08}, {"member": "Tc_i", "DD-r²SCAN": 0.56, "HISS": 0.81, "r²SCAN": 0.37}, {"member": "Ru_i", "note": "It's outside the gap in r²SCAN.", "DD-r²SCAN": 0.07, "r²SCAN": -0.05}, {"member": "Rh_i", "note": "Its own record has further notes.", "r²SCAN": 0.01}, {"member": "Hf_i", "note": "Its own record has further notes.", "HSE06": 0.88, "DD-r²SCAN": 0.85, "HISS": 1.16}, {"member": "Ta_i", "note": "Its own record has further notes.", "HISS": 0.88, "r²SCAN": 0.35}, {"member": "W_i", "note": "Its own record has further notes.", "HISS": 0.58}, {"member": "Re_i", "HSE06": 0.77, "r²SCAN": 0.49}, {"member": "Os_i", "HSE06": 0.35, "DD-r²SCAN": 0.29, "HISS": 0.5}, {"member": "Ir_i", "note": "Its own record has further notes.", "HSE06": 0.31}, {"member": "Pt_i", "note": "It's outside the gap in r²SCAN.", "HSE06": 0.03, "DD-r²SCAN": 0.04, "r²SCAN": -0.07}, {"member": "Au_i", "note": "0 is never the stable charge. Its own record has further notes.", "HSE06": 0.96, "r²SCAN": 0.66}]}, {"quantity": "the mean of the two charges' relaxation energies, in eV", "methods_and_checks": ["DFT, in supercells of 120 to 224 sites, with the screened hybrid HSE06, r²SCAN with 1/ε∞ of exact exchange (DD-r²SCAN), the middle-range hybrid HISS and plain r²SCAN. Each has its own band edges and its own curves, along the line between the two charges' minima. A small v is a vacancy. These missed their lab check: 20 in HSE06, mostly in GaN, were too large by 0.17 eV on average (53% of their mean), as an offset and not a factor, though changes within a host were good to 28%."], "members": [{"member": "H_i", "note": "0 is never the stable charge.", "HSE06": 0.04, "DD-r²SCAN": 0.05, "HISS": 0.05, "r²SCAN": 0.03}, {"member": "B_i", "note": "0 is never the stable charge. Its own record has further notes. In B_i(+1) the added B has taken a site of Si, and the atom between the sites is the Si that it ousted. HSE06's, DD-r²SCAN's, HISS's and r²SCAN's rest on an extended curve."}, {"member": "C_i", "r²SCAN": 0.08}, {"member": "N_i", "note": "Its own record has further notes."}, {"member": "Mg_i", "note": "Its own record has further notes.", "HSE06": 0.0, "HISS": 0.0}, {"member": "Cl_i", "note": "Its own record has further notes. DD-r²SCAN's rests on an extended curve.", "HSE06": 0.03, "DD-r²SCAN": 0.07, "HISS": 0.02, "r²SCAN": 0.02}, {"member": "Ca_i", "note": "Its own record has further notes.", "HSE06": 0.02, "DD-r²SCAN": 0.02, "HISS": 0.02, "r²SCAN": 0.01}, {"member": "Sc_i", "note": "Its own record has further notes.", "HSE06": 0.05, "DD-r²SCAN": 0.05, "HISS": 0.06, "r²SCAN": 0.04}, {"member": "Ti_i", "note": "Its own record has further notes.", "HSE06": 0.04, "DD-r²SCAN": 0.04, "HISS": 0.03, "r²SCAN": 0.03}, {"member": "V_i", "note": "Its own record has further notes.", "HSE06": 0.03, "DD-r²SCAN": 0.03, "HISS": 0.04, "r²SCAN": 0.02}, {"member": "Cr_i", "note": "Its own record has further notes.", "HSE06": 0.02, "DD-r²SCAN": 0.03, "r²SCAN": 0.03}, {"member": "Mn_i", "note": "Its own record has further notes. HISS's rests on an extended curve.", "HSE06": 0.07, "DD-r²SCAN": 0.08, "HISS": 0.06, "r²SCAN": 0.07}, {"member": "Fe_i", "note": "Its own record has further notes.", "r²SCAN": 0.08}, {"member": "Co_i", "note": "Its own record has further notes.", "r²SCAN": 0.04}, {"member": "Cu_i", "note": "Its own record has further notes.", "HSE06": 0.01, "DD-r²SCAN": 0.01, "HISS": 0.01, "r²SCAN": 0.01}, {"member": "Zn_i", "HSE06": 0.01, "DD-r²SCAN": 0.01, "HISS": 0.01, "r²SCAN": 0.01}, {"member": "As_i", "note": "Its own record has further notes.", "HISS": 0.37, "r²SCAN": 0.26}, {"member": "Y_i", "note": "Its own record has further notes.", "HSE06": 0.05, "DD-r²SCAN": 0.06, "HISS": 0.06, "r²SCAN": 0.05}, {"member": "Zr_i", "note": "Its own record has further notes.", "HSE06": 0.06, "DD-r²SCAN": 0.06, "HISS": 0.06, "r²SCAN": 0.05}, {"member": "Nb_i", "note": "Its own record has further notes.", "HSE06": 0.08, "DD-r²SCAN": 0.08, "r²SCAN": 0.07}, {"member": "Mo_i", "note": "Its own record has further notes.", "HSE06": 0.08, "DD-r²SCAN": 0.08, "r²SCAN": 0.06}, {"member": "Tc_i", "HSE06": 0.02, "DD-r²SCAN": 0.02, "HISS": 0.02, "r²SCAN": 0.02}, {"member": "Ru_i", "HSE06": 0.03, "DD-r²SCAN": 0.02, "HISS": 0.04, "r²SCAN": 0.02}, {"member": "Rh_i", "note": "Its own record has further notes.", "HSE06": 0.05, "DD-r²SCAN": 0.04, "HISS": 0.06, "r²SCAN": 0.03}, {"member": "Hf_i", "note": "Its own record has further notes.", "HSE06": 0.06, "DD-r²SCAN": 0.05, "HISS": 0.06, "r²SCAN": 0.05}, {"member": "Ta_i", "note": "Its own record has further notes.", "HSE06": 0.08, "DD-r²SCAN": 0.08, "r²SCAN": 0.07}, {"member": "W_i", "note": "Its own record has further notes.", "r²SCAN": 0.07}, {"member": "Re_i", "HSE06": 0.02, "DD-r²SCAN": 0.02, "HISS": 0.02, "r²SCAN": 0.02}, {"member": "Os_i", "HSE06": 0.02, "DD-r²SCAN": 0.02, "HISS": 0.03, "r²SCAN": 0.02}, {"member": "Ir_i", "note": "Its own record has further notes.", "r²SCAN": 0.07}, {"member": "Pt_i", "note": "HSE06's and DD-r²SCAN's rest on an extended curve.", "DD-r²SCAN": 0.08, "r²SCAN": 0.02}, {"member": "Au_i", "note": "0 is never the stable charge. Its own record has further notes. HSE06's, DD-r²SCAN's, HISS's and r²SCAN's rest on an extended curve."}]}, {"quantity": "the classical barrier to capturing an electron, in eV, where the level is in the gap and the curves give one under 2.5", "methods_and_checks": ["DFT, in supercells of 120 to 224 sites, with the screened hybrid HSE06, r²SCAN with 1/ε∞ of exact exchange (DD-r²SCAN), the middle-range hybrid HISS and plain r²SCAN. Each has its own band edges and its own curves, along the line between the two charges' minima. A small v is a vacancy. These missed their lab check: half of 16 in HSE06 were 0.12 to 2.3 eV where the measured activation energy is under 0.09, so a high one doesn't show that the real capture is slow."], "members": [{"member": "H_i", "note": "0 is never the stable charge. HSE06's, DD-r²SCAN's, HISS's and r²SCAN's rest on an extended curve."}, {"member": "B_i", "note": "0 is never the stable charge. Its own record has further notes. In B_i(+1) the added B has taken a site of Si, and the atom between the sites is the Si that it ousted. HSE06's, DD-r²SCAN's, HISS's and r²SCAN's rest on an extended curve."}, {"member": "C_i"}, {"member": "N_i", "note": "Its own record has further notes. HSE06's is not found, as the level stops moving."}, {"member": "Mg_i", "note": "Its own record has further notes."}, {"member": "Cl_i", "note": "Its own record has further notes. HSE06's, DD-r²SCAN's, HISS's and r²SCAN's rest on an extended curve.", "HSE06": 0.03, "HISS": 0.02, "r²SCAN": 0.01}, {"member": "Ca_i", "note": "Its own record has further notes. HSE06's, DD-r²SCAN's and HISS's rest on an extended curve.", "HSE06": 0.01, "HISS": 0.01}, {"member": "Sc_i", "note": "Its own record has further notes. HSE06's, HISS's and r²SCAN's rest on an extended curve."}, {"member": "Ti_i", "note": "Its own record has further notes. HSE06's, DD-r²SCAN's and r²SCAN's rest on an extended curve.", "HSE06": 0.01, "DD-r²SCAN": 0.08, "HISS": 0.0, "r²SCAN": 0.02}, {"member": "V_i", "note": "Its own record has further notes.", "HISS": 0.0}, {"member": "Cr_i", "note": "Its own record has further notes. DD-r²SCAN's and r²SCAN's rest on an extended curve.", "HSE06": 0.0, "DD-r²SCAN": 0.04, "r²SCAN": 0.0}, {"member": "Mn_i", "note": "Its own record has further notes. HSE06's, DD-r²SCAN's, HISS's and r²SCAN's rest on an extended curve.", "HSE06": 0.05, "HISS": 0.0}, {"member": "Fe_i", "note": "Its own record has further notes. DD-r²SCAN's and r²SCAN's rest on an extended curve.", "HISS": 0.05}, {"member": "Co_i", "note": "Its own record has further notes. r²SCAN's rests on an extended curve.", "HSE06": 0.02}, {"member": "Cu_i", "note": "Its own record has further notes. DD-r²SCAN's rests on an extended curve."}, {"member": "Zn_i", "note": "HSE06's is over 2.5."}, {"member": "As_i", "note": "Its own record has further notes. HSE06's is not found, as too few points count. In HSE06 the carrier moves to other atoms on the way to the conduction band, and the curves follow it."}, {"member": "Y_i", "note": "Its own record has further notes. HSE06's, DD-r²SCAN's, HISS's and r²SCAN's rest on an extended curve."}, {"member": "Zr_i", "note": "Its own record has further notes. HSE06's, DD-r²SCAN's, HISS's and r²SCAN's rest on an extended curve."}, {"member": "Nb_i", "note": "Its own record has further notes. HSE06's, DD-r²SCAN's, HISS's and r²SCAN's rest on an extended curve."}, {"member": "Mo_i", "note": "Its own record has further notes. HSE06's is not found, as the level stops moving."}, {"member": "Tc_i", "note": "HSE06's is over 2.5. r²SCAN's rests on an extended curve."}, {"member": "Ru_i", "note": "HSE06's is over 2.5."}, {"member": "Rh_i", "note": "Its own record has further notes. HSE06's is not found, as the level stops moving."}, {"member": "Hf_i", "note": "Its own record has further notes. HSE06's, DD-r²SCAN's, HISS's and r²SCAN's rest on an extended curve."}, {"member": "Ta_i", "note": "Its own record has further notes. HSE06's, DD-r²SCAN's, HISS's and r²SCAN's rest on an extended curve."}, {"member": "W_i", "note": "Its own record has further notes. HSE06's is not found, as the level stops moving."}, {"member": "Re_i", "note": "HSE06's, DD-r²SCAN's, HISS's and r²SCAN's rest on an extended curve."}, {"member": "Os_i", "note": "HSE06's is over 2.5."}, {"member": "Ir_i", "note": "Its own record has further notes. HSE06's is not found, as too few points count."}, {"member": "Pt_i", "note": "HSE06's is over 2.5."}, {"member": "Au_i", "note": "0 is never the stable charge. Its own record has further notes. HSE06's, DD-r²SCAN's, HISS's and r²SCAN's rest on an extended curve.", "HSE06": 0.0, "DD-r²SCAN": 0.02, "HISS": 0.0, "r²SCAN": 0.0}]}, {"quantity": "the classical barrier to capturing a hole, in eV, where the level is in the gap and the curves give one under 2.5", "methods_and_checks": ["DFT, in supercells of 120 to 224 sites, with the screened hybrid HSE06, r²SCAN with 1/ε∞ of exact exchange (DD-r²SCAN), the middle-range hybrid HISS and plain r²SCAN. Each has its own band edges and its own curves, along the line between the two charges' minima. A small v is a vacancy. These missed their lab check: half of 16 in HSE06 were 0.12 to 2.3 eV where the measured activation energy is under 0.09, so a high one doesn't show that the real capture is slow."], "members": [{"member": "H_i", "note": "0 is never the stable charge. HSE06's is over 2.5."}, {"member": "B_i", "note": "0 is never the stable charge. Its own record has further notes. In B_i(+1) the added B has taken a site of Si, and the atom between the sites is the Si that it ousted.", "r²SCAN": 0.0}, {"member": "C_i", "note": "DD-r²SCAN's and r²SCAN's rest on an extended curve.", "r²SCAN": 0.01}, {"member": "N_i", "note": "Its own record has further notes.", "r²SCAN": 0.03}, {"member": "Mg_i", "note": "Its own record has further notes. HSE06's is over 2.5."}, {"member": "Cl_i", "note": "Its own record has further notes. HSE06's is over 2.5."}, {"member": "Ca_i", "note": "Its own record has further notes. HSE06's is over 2.5."}, {"member": "Sc_i", "note": "Its own record has further notes. HSE06's is over 2.5. r²SCAN's rests on an extended curve."}, {"member": "Ti_i", "note": "Its own record has further notes. HSE06's is over 2.5."}, {"member": "V_i", "note": "Its own record has further notes. HSE06's is over 2.5."}, {"member": "Cr_i", "note": "Its own record has further notes. HSE06's is over 2.5. r²SCAN's rests on an extended curve."}, {"member": "Mn_i", "note": "Its own record has further notes. HSE06's is over 2.5. DD-r²SCAN's and r²SCAN's rest on an extended curve."}, {"member": "Fe_i", "note": "Its own record has further notes. HSE06's, DD-r²SCAN's, HISS's and r²SCAN's rest on an extended curve.", "r²SCAN": 0.01}, {"member": "Co_i", "note": "Its own record has further notes. HSE06's is 1.9 to over 2.5, by where the extension begins."}, {"member": "Cu_i", "note": "Its own record has further notes. HSE06's is over 2.5."}, {"member": "Zn_i", "note": "HSE06's is over 2.5."}, {"member": "As_i", "note": "Its own record has further notes.", "HSE06": 0.05, "DD-r²SCAN": 0.0, "r²SCAN": 0.04}, {"member": "Y_i", "note": "Its own record has further notes. HSE06's is over 2.5. r²SCAN's rests on an extended curve."}, {"member": "Zr_i", "note": "Its own record has further notes."}, {"member": "Nb_i", "note": "Its own record has further notes. HSE06's, DD-r²SCAN's, HISS's and r²SCAN's rest on an extended curve."}, {"member": "Mo_i", "note": "Its own record has further notes. HSE06's, DD-r²SCAN's, HISS's and r²SCAN's rest on an extended curve.", "r²SCAN": 0.0}, {"member": "Tc_i", "note": "HSE06's is over 2.5."}, {"member": "Ru_i", "note": "HSE06's, DD-r²SCAN's and HISS's rest on an extended curve.", "HSE06": 0.06, "DD-r²SCAN": 0.02}, {"member": "Rh_i", "note": "Its own record has further notes. HSE06's, DD-r²SCAN's and HISS's rest on an extended curve.", "HSE06": 0.03, "DD-r²SCAN": 0.04, "r²SCAN": 0.0}, {"member": "Hf_i", "note": "Its own record has further notes."}, {"member": "Ta_i", "note": "Its own record has further notes. HSE06's, DD-r²SCAN's, HISS's and r²SCAN's rest on an extended curve."}, {"member": "W_i", "note": "Its own record has further notes. HSE06's, DD-r²SCAN's, HISS's and r²SCAN's rest on an extended curve.", "r²SCAN": 0.01}, {"member": "Re_i", "note": "HSE06's is over 2.5."}, {"member": "Os_i", "note": "HSE06's, DD-r²SCAN's, HISS's and r²SCAN's rest on an extended curve."}, {"member": "Ir_i", "note": "Its own record has further notes. HSE06's and DD-r²SCAN's rest on an extended curve.", "HSE06": 0.08, "DD-r²SCAN": 0.06, "r²SCAN": 0.0}, {"member": "Pt_i", "note": "HSE06's, DD-r²SCAN's and HISS's rest on an extended curve.", "HSE06": 0.01, "DD-r²SCAN": 0.01, "HISS": 0.0}, {"member": "Au_i", "note": "0 is never the stable charge. Its own record has further notes. HSE06's is not found, as the level stops moving."}]}]}